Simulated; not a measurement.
{"formula": "LaPtAu", "space_group": "Pmma", "property": "orbital make-up of the electronic states", "method": {"name": "r²SCAN, with Löwdin's projections of the states", "program": "our DFT code", "known_error": "In our tests on 61 crystals, our DFT code and VASP agreed within 0.05 eV on a centre and 1 point on a share nine times in ten, but another choice of orbitals often changes a share by 10 to 60% of itself, and typically moves a centre by 0.1 eV, or by 0.3 for an early metal's d and 0.7 for a metal's p."}, "notes": ["Our DFT code projects the states on free atoms' orbitals, made orthogonal by Löwdin's method, and our own script averages over energy, so counts and shares are approximate.", "A shell's centre is the mean energy of the middle 80% of its filled states, over all its element's atoms, and its marks are the means around their 10% and 90% points. Its count includes its share of the bonds, so a formally empty shell has one too.", "Energies are from the Fermi level, and states are counted down to −12 eV, or −17 for La 5d. A shell may have gaps between its marks, so its centre is a mean and needn't be a level. Weight in a distant band can pull a mark far out, and the centre too.", "Densities of states are of both spins, and are converged to about 5%, except beside narrow peaks and in dips. Those at the Fermi level are averaged over about 0.1 eV, so beside a steep edge they take in its tail.", "The rest of the states lies in shells that aren't named, such as most elements' outer s, or in no orbital, as between the atoms. Most metals' empty p shells aren't projected on, so their neighbours' counts and shares take in part of that weight.", "The d shell of La is wide enough to take in part of the neighbours' states, so its weight in the filled states and at the Fermi level can be too high.", "The f shell of La is empty in the free atom, so its count is mixed in from other states, and its weight in the filled states and at the Fermi level depends much on the projection.", "These states are calculated without spin–orbit coupling, which would split Au 5d and Pt 5d."], "caution": "The crystal's structure or ground state is in some doubt; see the notes after the results.", "structure": {"cell": {"a": 13.365, "b": 3.955, "c": 7.761}, "sites": [["La", "2e", 0.25, 0, 0.1839], ["La", "4i", 0.0553, 0, 0.7542], ["Pt", "2e", 0.25, 0, 0.5624], ["Pt", "4j", 0.0937, 0.5, 0.0703], ["Au", "2f", 0.25, 0.5, 0.8226], ["Au", "4j", 0.1096, 0.5, 0.438]], "relaxed_in": "r²SCAN", "starting_structure": "a calculated one from the Alexandria database"}, "values": {"filled_shells": {"La 5d": {"electrons_per_atom": 2.1, "centre_eV": -3.12, "lower_mark_eV": -5.5, "upper_mark_eV": -0.5}, "La 4f": {"electrons_per_atom": 0.2, "centre_eV": -2.66, "lower_mark_eV": -4.9, "upper_mark_eV": -0.5}, "Pt 5d": {"electrons_per_atom": 9.0, "centre_eV": -3.09, "lower_mark_eV": -5.0, "upper_mark_eV": -1.7}, "Au 5d": {"electrons_per_atom": 9.6, "centre_eV": -4.55, "lower_mark_eV": -5.4, "upper_mark_eV": -2.7}}, "states_at_the_fermi_level_per_eV_per_atom": 0.4, "mean_states_per_eV_per_atom_in_ranges_from_the_fermi_level": {"−1.5 to 0 eV": 0.4, "−0.3 to 0 eV": 0.36, "0 to 0.3 eV": 0.46, "0 to 1.5 eV": 0.66}, "shares_at_the_fermi_level_percent": {"La 5d": 46, "Pt 5d": 11, "Au 5d": 5, "La 4f": 5, "the rest": 33}, "states_at_the_fermi_level_per_eV_per_atom_of_its_element": {"La 5d": 0.55, "La 4f": 0.057, "Pt 5d": 0.14, "Au 5d": 0.06}}, "ground_state": {"method": "r²SCAN", "program": "our DFT code", "energy_above_hull_meV_per_atom": 23, "magnetic_order": "none"}, "notes_on_the_results": {"notes": ["Within 1.5 eV of the Fermi level the density of states, per eV and atom and averaged over about 0.1 eV, is highest (0.83) at +1.00 eV. Within 1.5 eV of the Fermi level it is lowest (0.29) at −0.30 eV.", "The remaining notes are on the crystal's structure and ground state.", "The crystal lies 23 meV per atom above another structure of this formula, one from our own calculations in space group Pnma."]}, "run_times": {"this_property": ["Our DFT code, r²SCAN single point with density of states (18 atoms, 135 k-points, 765-point k-mesh for the density of states): 50 s on 16 vCPUs (AMD EPYC)."]}}